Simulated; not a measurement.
{"formula": "Ca4Bi2O", "space_group": "I4/mmm", "property": "point defect", "of": {"defect": "Tm on Ca's site", "site": ["Ca", "4c", 0, 0.5, 0]}, "method": {"name": "HSE06 supercell at one k-point, with the atoms held where r²SCAN+rVV10 left them after a search in PBEsol, and corrected for its size, with the 4f electrons of Tm held in the core, as many as Tm³⁺ has", "program": "VASP 6.6.1, with our DFT code for the band gap and the permittivities, and pydefect 0.10.1 for the correction", "known_error": "This sort of defect wasn't checked systematically, but donors' levels deeper than 0.1 eV were 0.3 eV from measured ones on average, and anion vacancies' 0.5 eV; any level at which the 4f shell of Tm gains or loses an electron is missing, and so is any charge that needs one."}, "notes": ["Charges from +1 to −1 were calculated, in a supercell of 49 atoms whose images lie 10.5 Å apart. There, at one mean-value k-point, away from Γ, VASP relaxed seven defect structures with PBEsol, and then, with r²SCAN+rVV10, the best at each charge that the defect held. A relaxation stops, often at its first step in the second functional, once it is predicted to gain under 4 meV more in the first or 8 meV in the second, and that gain is counted. One that runs out of steps may have up to 50 meV left. The size correction (after Kumagai and Oba) uses a static permittivity of 18 to 44 by axis. Of two sites it is on the one that is lowest at a charge of +1, by 0.37 eV in PBEsol. Its other charges were started only there, and on another site its levels may differ.", "Only the nearest neighbours are listed, so longer bonds may be left out.", "A shallow level's depth isn't the hybrid's own, since the model takes its mass and permittivity from the study in r²SCAN.", "The remaining notes are on the crystal's structure and ground state.", "Without spin–orbit coupling, the gap in r²SCAN+rVV10 of a compound of Pb, Bi or Po can be far wider than the real one, as it is in PbTe and Bi₂Te₃.", "With spin–orbit coupling a gap in r²SCAN+rVV10 is usually too narrow, so it needn't be nearer the real one than the gap without."], "caution": "Some of these results are doubtful; see the notes after them.", "values": {"host_band_gap_eV": 1.43, "stable_charges": [1, 0], "transition_levels": [{"charges": "+1/0", "above_valence_band_eV": 1.43, "below_conduction_band_eV": 0.0, "kind": "shallow donor"}]}, "structure": {"cell": {"a": 4.715, "c": 16.432}, "sites": [["Ca", "4c", 0, 0.5, 0], ["Ca", "4e", 0, 0, 0.1632], ["Bi", "4e", 0, 0, 0.3594], ["O", "2a", 0, 0, 0]], "relaxed_in": "r²SCAN+rVV10", "starting_structure": "a calculated one from the Materials Project"}, "ground_state": {"method": "r²SCAN+rVV10", "program": "our DFT code", "energy_above_hull_meV_per_atom": 0, "magnetic_order": "none"}, "notes_on_the_results": {"notes": ["VASP then ran HSE06 on two of the defect's structures and on the perfect cell, with the atoms held. Those are the states that were stable in r²SCAN or might become so, and the hybrid hasn't tested any other charge. The valence-band top is the perfect cell's highest level, moved by r²SCAN's step from its k-point to the true top, and the gap of 1.4 eV is HSE06's by our DFT code. These values leave out spin–orbit coupling, which narrows the ground state's gap by 0.52 eV.", "As the Fermi level rises through the gap, the defect's charge goes from +1 to 0. (+1/0) is shallow: no deeper state of its electron was found, and a hydrogen-like model with a calculated band mass of 0.26 free-electron masses binds it by under 0.01 eV. No negative state was found to be stable in the gap.", "Counting from the valence-band top, the study from r²SCAN+rVV10's energies, in the same gap, has (+1/0) shallow, under 0.01 eV from the conduction-band bottom by a hydrogen-like model.", "At a charge of +1, it has 2 O at 2.23 Å and 4 Bi at 3.25 Å, where Ca had 2 O at 2.36 Å and 4 Bi at 3.30 Å.", "In HSE06 some of the charge is in a band at a charge of 0, so that state is left out.", "The 4f electrons of Tm are held in the core, so any band edge, level or trapping that they would bring is left out. At a charge of −1 the extra electrons spread widely from each of the search's usual starting structures that settled in PBEsol, whose conduction band lies too low. So two distorted starting structures were relaxed again at a k-point where that band lies 0.38 eV higher. None gave a settled structure with those electrons localised in the gap. A DX centre isn't ruled out.", "These further numbers aren't settled. A state at a charge of 0 isn't counted, since some of the charge is in a band. If it is counted, then by HSE06's own states, at +1 and 0, (+1/0) lies 0.24 eV inside the conduction band. The energy of so spread an electron depends on the cell. At its one k-point, the perfect crystal's lowest empty level lies 0.42 eV above the conduction-band bottom, and the electron gains up to 0.10 eV by exchange with itself."]}, "run_times": {"this_property": ["Our DFT code, r²SCAN single point, 2 runs (7 atoms): 5 s (75 k-points) and 6 s (243 k-points) on 4 vCPUs (AMD EPYC).", "Our DFT code, r²SCAN single point with band energies, 4 runs (7 atoms): from 5 s (75 k-points, bands at 12 k-points) to 8 s (75 k-points, bands at 39 k-points) on 4 vCPUs (AMD EPYC), summing to 25 s.", "Our DFT code, HSE06 single point with band energies (7 atoms, 147 k-points, bands at 3 k-points): 61 s on 16 vCPUs (AMD EPYC).", "Our DFT code, r²SCAN DFPT Γ-point phonons, permittivity and Born charges with their ground state (7 atoms, 147 k-points, 1,176-point k-mesh for the density and further k-points of its own for the field's response): 82 s on 16 vCPUs (AMD EPYC).", "Our DFT code, r²SCAN DFPT Γ-point phonons with their ground state (7 atoms, 512 k-points): 41 s on 16 vCPUs (AMD EPYC).", "pydefect, finite-size charge corrections, 8 runs: 2 to 3 s each on 4 vCPUs (AMD EPYC), summing to 20 s.", "Its runs, timed or not, include those on the perfect crystal, and the semilocal search for the defect's structures."]}}